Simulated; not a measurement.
{"formula": "Au2(SeO3)2(SeO4)", "space_group": "Cmc2_1", "property": "band gap", "method": {"name": "HSE06, without phonons or spin–orbit coupling, but for the values that name the coupling", "program": "dft", "known_error": "In our tests on 150 semiconductors to which it gave 1 to 4 eV, HSE06 missed the measured gap by 0.3 eV on average, and was up to about 1 eV too narrow in ionic ones."}, "notes": ["The change that spin–orbit coupling makes to the gap is from HSE06 made self-consistent with it.", "In our tests on 16 gaps under 4 eV, HSE06 with the coupling was 0.2 eV narrower than measured on average, and it can be 1 eV narrower in an ionic crystal.", "Coordinates of k are in the reciprocal axes of the conventional cell."], "structure": {"cell": {"a": 16.738, "b": 6.293, "c": 8.269}, "sites": [["Au", "8b", 0.1597, 0.0324, 0], ["Se", "4a", 0, 0.1351, 0.6558], ["Se", "8b", 0.1605, 0.4587, 0.3785], ["O", "4a", 0, 0.2349, 0.476], ["O", "4a", 0, 0.2897, 0.8111], ["O", "8b", 0.0793, 0.0362, 0.1783], ["O", "8b", 0.1533, 0.3461, 0.0219], ["O", "8b", 0.1698, 0.2776, 0.535], ["O", "8b", 0.2402, 0.0287, 0.8212]], "relaxed_in": "r²SCAN+rVV10", "starting_structure": "a measured one from the Crystallography Open Database"}, "values": {"band_gap_eV": 2.67, "gap_type": "indirect", "valence_top_at": "zone-boundary point k = (1, 0, 0)", "conduction_bottom_at": "Γ", "least_direct_gap_eV": 2.81, "least_direct_gap_at": "Γ", "band_gap_with_spin_orbit_eV": 2.78, "least_direct_gap_with_spin_orbit_eV": 2.9}, "ground_state": {"method": "r²SCAN+rVV10", "program": "dft", "energy_above_hull_meV_per_atom": 8, "band_gap_eV": 1.4, "band_gap_with_spin_orbit_eV": 1.48, "magnetic_order": "none"}, "run_times": {"this_property": ["HSE06 single point (30 atoms, 48 k-points): 59 s on 32 vCPUs (AMD EPYC).", "HSE06 single point with band energies (30 atoms, 10 k-points, bands at 1 k-point): 39 s on 16 vCPUs (AMD EPYC).", "HSE06+SOC single point with band energies (30 atoms, 10 k-points, bands at 1 k-point): 2.7 min on 32 vCPUs (AMD EPYC).", "Together these used 2.1 vCPU-hours."]}}